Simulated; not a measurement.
{"formula": "Ca3AuIn3Sn2", "space_group": "P-62m", "property": "Mössbauer parameters", "of": {"nucleus": "119Sn"}, "method": {"name": "r²SCAN", "program": "dft", "known_error": "In our tests its isomer shifts missed 27 measured ones by 0.12 mm/s on average, and its splittings were typically a quarter off, and too large for tin(II)."}, "notes": ["The parameters are for atoms at rest. Velocities are for the γ ray of 23.87 keV. The splitting has the sign of eQVzz, for the excited level's tabulated quadrupole moment Q of −132 mb (Stone, IAEA, INDC(NDS)-0833, 2021).", "The isomer shift is against CaSnO₃ or SnO₂, from the density at the nucleus by a straight line that is fitted to the measured shifts of 27 sites. How well it ranks similar crystals hasn't been tested.", "Spin–orbit coupling is left out, which can move the gradients at and beside Au, In and Sn. In our tests it moved some heavy elements' by next to nothing, and Bi's in Bi₂Se₃ by over half."], "structure": {"cell": {"a": 7.665, "c": 4.587}, "sites": [["Ca", "3f", 0.4062, 0, 0], ["Au", "1a", 0, 0, 0], ["In", "3g", 0.761, 0, 0.5], ["Sn", "2d", "1/3", "2/3", 0.5]], "relaxed_in": "r²SCAN", "starting_structure": "a guess, made by putting other elements into a known structure and scaling its cell"}, "values": {"sites": {"Sn": {"isomer_shift_mm_per_s": 1.97, "quadrupole_splitting_mm_per_s": 1.77, "Vzz_1e21_V_per_m2": -21.4, "asymmetry": 0, "Vzz_axis": "along c"}}}, "ground_state": {"method": "r²SCAN", "program": "dft", "energy_above_hull_meV_per_atom": 0, "magnetic_order": "none"}, "notes_on_the_results": {"notes": ["By Löwdin's projections, Sn's valence shell holds 1.34 s and 3.15 p electrons, of which the p orbital along the axis of Vzz holds 1.28 electrons, and the two across it 0.93 each on average. These counts move charge from anions to cations, so they compare only between sites with like neighbours, and to about 0.03 electron. In our tests such counts followed large changes of a gradient, but not always those of about 10%. In a few test crystals an s electron was worth about +3.6 mm/s of shift, and a p electron −0.4."]}, "run_times": {"this_property": ["r²SCAN single point with electric field gradients (9 atoms, 2,178 k-points): 27 s on 16 vCPUs (AMD EPYC).", "r²SCAN single point with electric field gradients (9 atoms, 1,134 k-points): 46 s on 4 vCPUs (AMD EPYC).", "r²SCAN single point (9 atoms, 539 k-points): 36 s on 4 vCPUs (AMD EPYC).", "Together these used 13 vCPU-minutes."]}}